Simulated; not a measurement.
{"step": "CH2CHCCH* → CHCHCCH* + H*", "face": "NiAl(100)", "about": "Part of a network of reactions for the thermal atomic layer deposition of NiAl on itself. The slab was cut from the crystal at rev-vdW-DF2's lattice (a = 2.881 Å), and is 8.6 Å thick, with its lowest 57% of atoms held and Al outermost. In rev-vdW-DF2 its surface energy is 26% above that of the lowest face that was tried, (110), at chemical potentials midway between those of the film's equilibria with its two neighbouring solids. In rev-vdW-DF2's tests of this slab with Cl, CO and an adatom, a finer k-mesh than the energies' moved an energy of adsorption by up to 0.02 eV (1.4%), a wider cell (where the site was the same) by 0.007 eV (0.4%), and more held layers by 0.03 eV (1.9%), where the percentages are of those energies' mean size.", "method": "Plane-wave PAW DFT in our DFT code. rev-vdW-DF2 made the structures and vibrations, from starts that learned potentials proposed, and r²SCAN+rVV10, optB88-vdW and RPBE are single points on those structures. optB88-vdW is close kin to rev-vdW-DF2, so their agreement shows little, and RPBE has no dispersion, so it binds large fragments too weakly. A star marks what is adsorbed. Each fragment is alone in its cell on a clean face, where a film that grows is crowded and rough. Energies are electronic, with no zero-point energy unless they say so. The slab is Al48Ni36, with its lowest 48 atoms held, in a cell of 1.00 nm² by 25 Å, with a dipole correction. Its k-mesh is 2×2 shifted for structures and 3×3 shifted for energies, which are extrapolated from a Gaussian smearing of 0.2 eV. Each energy had a search for lower electronic states. rev-vdW-DF2's also tested for a magnet, and the other methods have spin only where it found one. Wavenumbers are with the slab held still, so by the reduced mass the stretch of a bond to one of its atoms is too low, by up to about half where that atom is much the lighter. Reactants and products are each at their lowest found, and apart, from runs that aren't among those timed here. Free molecules and solids were relaxed in rev-vdW-DF2 too, in cells and meshes of their own, and each method has one cutoff for them and the slab. Atoms count as bonded within 1.22 times the sum of their covalent radii plus 0.1 Å, and hollows of different stacking aren't told apart.", "search": "The learned potential PET-MAD began 18 scans and 40 guesses with the bonds half made, and refined the lowest, which it also tried at 24 other places. Another learned potential climbed from 32 copies of the lowest tops. DFT tried 1 of the lowest paths, and a lower one may exist. Moves between sites and conformers are taken to be faster than the step. One calculator jumped between all these structures, which is the likely cause of any warning on its trajectory's energy.", "known_errors": ["Against 15 barriers of small molecules on Ru, Rh, Ir and NiAl, derived from measurements (three are those of functionals that match molecular beams, one of them RPBE), the mean absolute error was 0.41 eV (46% of the mean size) in rev-vdW-DF2, 0.50 (55%) in r²SCAN+rVV10, 0.35 (39%) in optB88-vdW and 0.16 (18%) in RPBE. On average rev-vdW-DF2 put the 7 from the gas 0.56 eV (77%) too low, the 5 splittings on the surface 0.29 eV (31%) too low and the 3 recombinations 0.28 eV (22%) too high. In rev-vdW-DF2, 29 differences between them of over 0.2 eV (0.87 on average) were 58% off, and 86% had the right sign. So rev-vdW-DF2 missed our pass mark (0.2 eV and 25%, with differences under 50% off and 85% right in sign). RPBE met it. Trends between faces are barely tested. No measured case had a halogen, a precursor or a large ligand, or was on Mo or a silicide.", "A random 162 steps were searched again on PET-MAD alone, about three times as hard and from another seed. In rev-vdW-DF2 its top was over 0.1 eV lower (about 14% of a typical barrier) in 24, and that much higher in 11. Only 10 of the lower ones were converged saddles that lead to the products, and those were at most 0.5 eV lower.", "As a test of the program alone, VASP made r²SCAN+rVV10 single points on the same structures for 1099 steps of smaller fragments without spin. Its barriers differed from our DFT code's by a mean 0.004 eV (0.6% of their mean size), and by at most 0.03."], "outcome": "The top is a saddle that was converged on DFT's forces, with a negative curvature along its mode. DFT relaxations from its two sides gave the structures before and after it. Those could stop at 0.05 eV/Å, so either may be a shelf and no true minimum.", "top_above_the_reactants_eV": {"rev-vdW-DF2": 1.17, "r²SCAN+rVV10": 1.28, "optB88-vdW": 1.15, "RPBE": 1.24, "range": "0.13 eV, 11% of their mean size (0.13 eV without RPBE)"}, "top_above_the_free_molecule_eV": {"rev-vdW-DF2": -2.65, "r²SCAN+rVV10": -2.8, "optB88-vdW": -2.69, "RPBE": -1.59, "range": "1.21 eV, 50% of their mean size (0.15 eV without RPBE)", "signs": "agree"}, "reaction_energy_eV": {"rev-vdW-DF2": 0.05, "r²SCAN+rVV10": 0.12, "optB88-vdW": -0.01, "RPBE": 0.08, "range": "0.13 eV, of values near zero (0.13 eV without RPBE)", "signs": "too near zero to tell"}, "rates": {"about": "By transition-state theory, at kT/h over the highest in free energy of the top and the two sides, with no tunnelling, diffusion or count of equivalent paths. Where two fragments meet, a constant is per site, and is to be multiplied by both coverages. The adsorbate's atoms vibrate harmonically on a rigid slab, with imaginary modes and those under 50 cm⁻¹ raised to that, which understates the entropy of what is loosely bound.", "°C": [200, 300, 400], "forward": {"rev-vdW-DF2_zero_point_change_to_the_top_eV": -0.2, "rev-vdW-DF2_prefactor_over_the_top_at_300_°C_per_s": "1.3e+13", "log10_rate_constant_per_s": {"rev-vdW-DF2": [2.6, 4.5, 5.9], "r²SCAN+rVV10": [1.5, 3.6, 5.1], "optB88-vdW": [2.8, 4.7, 6.0], "RPBE": [1.9, 3.9, 5.4], "range": [1.3, 1.1, 0.9], "range_without_RPBE": [1.3, 1.1, 0.9]}}, "backward": {"rev-vdW-DF2_zero_point_change_to_the_top_eV": -0.05, "rev-vdW-DF2_prefactor_over_the_top_at_300_°C_per_s": "1.0e+13", "log10_rate_constant_per_s": {"rev-vdW-DF2": [1.6, 3.6, 5.1], "r²SCAN+rVV10": [1.2, 3.3, 4.8], "optB88-vdW": [1.1, 3.2, 4.7], "RPBE": [1.1, 3.3, 4.7], "range": [0.5, 0.4, 0.4], "range_without_RPBE": [0.5, 0.4, 0.4]}}, "from_the_gas": {"about": "Of an ideal gas that is trapped at every collision, and then either leaves or takes this step, on 15 sites a nm².", "collisions_per_site_and_s_at_10_Pa": [11000.0, 10000.0, 9400.0], "log10_chance_per_collision": {"rev-vdW-DF2": [0.0, 0.0, 0.0], "r²SCAN+rVV10": [0.0, 0.0, 0.0], "optB88-vdW": [0.0, 0.0, 0.0], "RPBE": [0.0, 0.0, 0.0], "range": [0.0, 0.0, 0.0], "range_without_RPBE": [0.0, 0.0, 0.0]}}}, "in_rev-vdW-DF2": {"apart": {"CH2CHCCH*": "C to 2 Al (×2); C to 1 Al (×2)", "CHCHCCH*": "C to 2 Al (×3); C to 1 Al", "H*": "H to 1 Al"}, "along_the_path": {"before": {"eV_against_the_top_on_the_structures_mesh": -1.18, "parting_C6–H7_Å": 1.1, "bonded": "C to 2 Al (×2); C to 1 Al (×2)"}, "top": {"eV_against_the_top_on_the_structures_mesh": 0.0, "parting_C6–H7_Å": 1.8, "bonded": "C to 2 Al (×2); C to 1 Al (×2); H to 1 Al"}, "after": {"eV_against_the_top_on_the_structures_mesh": -0.58, "parting_C6–H7_Å": 3.16, "bonded": "C to 2 Al (×3); C to 1 Al; H to 1 Al"}}, "at_the_top": {"bonds_to_the_slab_Å": {"C1–Al(s)": [2.06, 2.1], "C3–Al(s)": [2.0, 2.12], "C4–Al(s)": [2.35], "C6–Al(s)": [2.05], "H7–Al(s)": [1.73]}, "own_bonds_Å": {"C1–H2": 1.1, "C1–C3": 1.5, "C3–C4": 1.43, "C4–H5": 1.1, "C4–C6": 1.44, "C6–H8": 1.1}, "bader_charge_e": -3.5, "bader_charges_e": {"C1": -1.19, "H2": 0.01, "C3": -0.99, "C4": -0.19, "H5": 0.03, "C6": -0.68, "H7": -0.52, "H8": 0.02}, "work_function_eV": {"clean": 4.22, "with_it": 4.13}, "largest_move_of_a_slab_atom_Å": 0.29, "wavenumbers_cm-1": "877i 138 222 276 326 388 429 443 522 561 631 687 731 864 924 1050 1089 1155 1202 1255 1338 2929 2934 2955", "structure_Å": "C1 0.00 0.00 1.49; H2 0.36 -0.10 2.53; C3 -1.24 0.83 1.32; C4 -1.61 1.97 2.09; H5 -1.06 2.14 3.03; C6 -2.68 2.91 1.82; H7 -4.15 1.89 1.62; H8 -2.91 3.51 2.71; Al(s) -0.06 -1.56 0.15; Al(s) 1.42 0.70 0.11; Al(s) -2.47 0.06 -0.07; Al(s) -0.94 2.34 -0.13; Al(s) -3.22 3.85 0.08; Al(s) -4.89 1.54 0.10"}}, "notes": ["No barrier was sought between the gas and its adsorbed state."], "run_times": ["a search for a fragment's poses with the learned potential PET-MAD (92 atoms): 444 s on 16 vCPUs (Intel Xeon).", "a search for a step's saddles with the learned potential PET-MAD (92 atoms): 1,244 s on 16 vCPUs (Intel Xeon).", "rev-vdW-DF2 search for a saddle and its ends in our DFT code, with the learned potential PET-MAD choosing the steps (92 atoms): 405 s on 16 vCPUs (Intel Xeon).", "rev-vdW-DF2 relaxation of a slab in our DFT code (84 atoms): 53 s on 16 vCPUs (Intel Xeon).", "rev-vdW-DF2 single point on a slab in our DFT code, with a search for lower electronic states, 3 runs (84 to 92 atoms): 25 to 516 s each on 16 vCPUs (AMD EPYC, Intel Xeon).", "r²SCAN+rVV10 single point on a slab in our DFT code, with a search for lower electronic states, 2 runs (84 to 92 atoms): 214 to 238 s each on 16 vCPUs (Intel Xeon).", "optB88-vdW single point on a slab in our DFT code, with a search for lower electronic states, 2 runs (84 to 92 atoms): 37 to 58 s each on 16 vCPUs (AMD EPYC).", "RPBE single point on a slab in our DFT code, with a search for lower electronic states, 2 runs (84 to 92 atoms): 42 to 58 s each on 16 vCPUs (AMD EPYC, Intel Xeon).", "searches for saddles and their ends with a learned potential, and not DFT (92 atoms): 22 s on one shared H100.", "rev-vdW-DF2 force constants of an adsorbate by finite differences in our DFT code, 2 runs (92 atoms): 292 to 312 s each on 16 vCPUs (AMD EPYC)."]}